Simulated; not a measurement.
{"film": "amorphous In–Ga–Zn oxide (In:Ga:Zn = 2:1:3)", "defect": "an oxygen vacancy", "series": "Oxygen vacancies in amorphous In–Ga–Zn oxide (In:Ga:Zn = 2:1:3), from site to site", "method": "Plane-wave PAW DFT in our DFT code, at the one k-point (¼, ¼, ¼) and at the film's own fixed lattice. r²SCAN found the structures, with the middle of a smooth cutoff at 330 eV in the searches and then at 540 eV. HSE06, DD-PBE0 and HISS are single points at those structures, at 510 eV. DD-PBE0 has 1/ε∞ = 0.26 of exact exchange, by the film's calculated ε∞, and HISS is a double range-separated hybrid. An even number of electrons was relaxed without spin, and then tested for a lower magnetic state in r²SCAN, but in the hybrids only at saddles with a narrow gap. \"HSE06, relaxed\" is no single point, but has each structure converged again in HSE06. At each charge DFT relaxed starting structures about the site, and for a full shell that stayed there a learned potential proposed more. The lowest form at the site was taken, which needn't be the lowest in the cell. Where hops were searched, it then settled, step by step, into any lower minimum that it reaches with its electrons kept, either over less than 0.2 eV or, if that minimum is no hop away, by a way no higher than its lowest hop. Values are for the settled form unless they say otherwise. A vacancy lies at that O site of the perfect film which is left over when all O are matched to those by the least movement, so it can move while trapped electrons stay on some of the same metals. An ionised one often settles at another site, and its main level then includes that move. Annealing, which wasn't done, would let an ionised one find lower sites and the glass close up further about it, and so raise its levels. A formation energy has the Fermi level at the conduction edge, counts O from ½O₂ and H from ½H₂ at rest, and has Kumagai and Oba's correction for a charge's images. A level (q/q′) is the Fermi level at which those charges tie. Levels are counted from the same method's conduction edge in the perfect cell, with its atoms at rest, so a negative one is in the gap and a positive one in the band. That edge is at Γ, from a 2×2×2 mesh. Electrons that spread over more than a quarter of the atoms are the band's, and give no value. Atoms' shares and charges, lengths and harmonic wavenumbers are r²SCAN's. A free energy adds the ideal gas and three modes for each atom that comes or goes, and no other change in the film's vibrations or edges. To see whether the glass itself had relaxed, each full shell's form was undone, with any missing O put back in the best of up to 25 holes. A form one hop away wasn't, and may include such a gain. It's the end of one of the lowest few hops, and others may end lower. In, Ga and Zn count as bonded to O within 2.65, 2.35 and 2.5 Å, and to H within 2.45, 2.2 and 2.25. A bond to O is broken or made if it passes that by 0.15 Å on both sides. Coordinates are in Å from the O, the vacant site, the H or the middle of two H.", "film's_making": "The film is modelled by 7 cubic, periodic and stoichiometric cells of 162 atoms, with no surface and no hydrogen of their own. A learned potential cooled each from a melt, at 10 K/ps from 1,900 to 700 K, at no pressure. 3 more of this film's cells were dropped for beginning to crystallise. r²SCAN relaxed the cells to zero pressure, though a cube keeps a shear stress of about 1 GPa, and aged them: it put a vacancy (neutral, and +2) or a proton at each O, or a hydride beside each metal atom, relaxed, undid that and relaxed again, and kept any form that was over 0.04 eV lower with no O–O or metal–metal bond. A wider search can still find lower ones. A sputtered or ALD film isn't made so, and its structure may differ.", "known_errors": "At 34 sites r²SCAN's search was repeated with twice the effort and another seed. Of their 60 forms, 49 kept their energy within 0.05 eV. Seven came out lower, by up to 0.4 eV (about 30% of r²SCAN's gap), and four higher, by up to 0.75. Forms in five compositions were relaxed again in cells eight times as large, in r²SCAN at the lower cutoff and with no new search. Some bare vacancies then gave their electrons to the band, and fell by 0.4 to 1.5 eV (30% of r²SCAN's gap or more), so the small cell can hold forms that a film wouldn't. They were all three neutral ones whose filled level lay within 0.3 eV of the conduction edge, three of 13 from there to 0.7, and seven of nine at +1 within 0.6, but none of 13 deeper forms. With electrons kept at the defect, 39 levels moved by 0.05 eV (root mean square; 4% of that gap), and 81 formation energies by 0.06, but 20 others, in which more than five atoms move over 0.5 Å, by 0.18 (15%). At the same structures, 16 r²SCAN levels differed in VASP by 0.04 eV, and 40 formation energies by 0.07 (root mean squares; 3 and 5% of the gap). From each method's conduction edge, 29 levels lay on average 0.57 eV higher in r²SCAN than in the RPA with G₀W₀'s edge, and 0.40 higher in HSE06 (19 and 14% of G₀W₀'s gap). DD-PBE0's and HISS's differed from the RPA's by 2 and 5% of it (root mean squares), though their gaps are 17% wider. Where the ionised vacancy barely stays at its site, how far it settles depends on the search. ", "lab_check": "We found no measured thermodynamic level or formation energy of this defect in an amorphous film, so those and their trends with composition are unchecked. In crystalline ZnO, each method makes the vacancy deep, with no stable +1 charge, as is observed. Its filled level's depth there was 32% (1.0 eV) less than its absorption peak's energy in HSE06, which misses our bar of 0.8 eV, and 9 to 11% less in DD-PBE0 and HISS. With no bar set, 53 neutral vacancies' filled levels in amorphous InGaZnO₄ were compared with the mean optical depths of states in two sorts of transistor, which were put down to vacancies only by comparison with DFT. On average HSE06's were 17 and 31% too shallow, DD-PBE0's 36 and 13% too deep, and HISS's within 15%. HSE06's gap of amorphous InGaZnO₄ is 21% under measured ones, and DD-PBE0's and HISS's are 8 to 9% over.", "cell": {"atoms": "In24 Ga12 Zn36 O90", "side_Å": 12.63, "film's_density_g/cm³": 6.06}, "site": "cell 4, site 109 (GaZn3), an O that was chosen at random, apart from its cell's others", "that_O_in_the_perfect_film": {"its_metals_(and_how_many_O_each_has)": "Ga at 1.87 Å (4 O), Zn at 1.97 Å (4 O), Zn at 2.02 Å (4 O), Zn at 2.20 Å (5 O)", "Bader_charge_e": -1.3, "electron's_potential_energy_over_the_mean_at_O_eV": 0.02, "atoms_within_3.5_Å_xyz": "O 0.00 0.00 0.00; Ga -0.43 1.73 -0.59; Zn 1.93 -0.25 -0.31; Zn 0.04 -0.46 1.97; Zn -1.78 -0.78 -1.03; O -2.21 1.33 -0.95; O -1.89 -0.52 2.21; O 0.22 3.01 0.52; O 2.62 1.60 -0.53; O 2.18 -0.82 -2.19; O -1.60 -2.71 -0.62; O -1.13 -0.65 -2.93; O 0.18 2.25 -2.29; O 0.59 1.18 2.96; O 0.43 -2.38 2.22; O 2.90 -1.28 1.00; Zn -0.19 -3.28 0.60"}, "cell's_gap_eV": {"r²SCAN": 1.13, "HSE06": 2.23, "DD-PBE0": 3.02, "HISS": 3.15, "HSE06, relaxed": 2.29}, "calculated_static_permittivity_in_the_correction": 14.4, "charges": [{"charge": "+2", "starting_structures": "29, of which 3 went to another place or bonding", "film's_change": {"furthest_move": "Ga by 1.11 Å", "move_over_0.5_Å": "1 Ga, 3 O and 1 Zn", "bonds_broken": "1 In–O and 2 Zn–O", "bonds_made": "1 Ga–O and 1 Zn–O"}, "atoms_within_3.5_Å_xyz": "Zn -2.06 -0.58 -0.84; Zn 2.37 -0.15 -0.21; O -0.83 -0.38 -2.33; Zn 0.04 -0.60 2.48; O 0.28 2.74 0.59; O -2.29 1.53 -0.65; O -1.83 -0.44 2.15; Ga -0.89 2.72 -0.78; O -1.89 -2.35 0.05; O 2.62 1.65 -0.57; O 2.28 -0.84 -2.02; O 0.61 1.11 3.04; O 0.45 -2.42 2.25; O 2.90 -1.31 1.13; Zn -0.31 -3.30 0.63; O 0.12 2.48 -2.36", "formation_energy_eV": {"r²SCAN": 2.74, "HSE06": 2.86, "DD-PBE0": 3.56, "HISS": 3.79, "HSE06, relaxed": 2.95}, "of_which_the_images'_correction_in_r²SCAN_eV": 0.34, "a_lower_form_one_hop_away": {"hop": "the vacancy moves", "barrier_in_r²SCAN_eV": 0.6, "formation_energy_eV": {"r²SCAN": 2.07, "HSE06": 2.24, "DD-PBE0": 2.94, "HISS": 3.22, "HSE06, relaxed": 2.31}}}, {"charge": "+1", "starting_structures": "7, of which 4 gave electrons to the conduction band", "trapped_electrons": {"of_the_highest_filled_level": "Ga with 3 O has 20% (and gains 0.40 e), Zn with 3 O has 17% (and gains 0.26 e)", "closest_of_those_metals": "Ga–Zn at 2.88 Å, against 3.09 in the perfect film"}, "film's_change": {"furthest_move": "Zn by 0.35 Å"}, "trapped_electrons'_Kohn–Sham_level_eV": {"r²SCAN": -0.5, "HSE06": -1.08, "DD-PBE0": -1.82, "HISS": -1.68, "HSE06, relaxed": -0.96}, "formation_energy_eV": {"r²SCAN": 4.15, "HSE06": 4.27, "DD-PBE0": 4.64, "HISS": 5.04, "HSE06, relaxed": 4.32}, "of_which_the_images'_correction_in_r²SCAN_eV": 0.12}, {"charge": "0", "starting_structures": "35, of which 6 gave electrons to the conduction band", "trapped_electrons": {"of_the_highest_filled_level": "Ga with 3 O has 15% (and gains 0.60 e), Zn with 3 O has 15% (and gains 0.42 e), Zn with 3 O has 9% (and gains 0.22 e)", "closest_of_those_metals": "Ga–Zn at 2.53 Å, against 3.09 in the perfect film"}, "film's_change": {"furthest_move": "O by 0.79 Å", "move_over_0.5_Å": "2 O", "bonds_broken": "1 In–O and 1 Zn–O", "bonds_made": "1 Zn–O"}, "atoms_within_3.5_Å_xyz": "Ga -0.22 1.47 -0.48; Zn 1.70 -0.15 -0.18; Zn 0.07 -0.41 1.87; Zn -2.13 -0.74 -0.94; O -2.06 1.25 -0.82; O -1.84 -0.45 2.17; O 0.19 2.99 0.49; O 2.14 -0.80 -2.04; O -1.16 -0.73 -2.74; O -1.92 -2.41 0.05; O 2.63 1.63 -0.50; O 0.21 2.19 -2.23; O 0.57 1.21 2.95; O 0.44 -2.34 2.21; O 2.91 -1.15 0.97; Zn -0.31 -3.30 0.63", "trapped_electrons'_Kohn–Sham_level_eV": {"r²SCAN": -0.66, "HSE06": -1.31, "DD-PBE0": -2.05, "HISS": -1.89, "HSE06, relaxed": -1.3}, "formation_energy_eV": {"r²SCAN": 3.86, "HSE06": 3.74, "DD-PBE0": 3.78, "HISS": 4.22, "HSE06, relaxed": 3.76}}], "level_(+2/0)_from_the_conduction_edge_eV": {"r²SCAN": 0.56, "HSE06": 0.44, "DD-PBE0": 0.11, "HISS": 0.21, "HSE06, relaxed": 0.4}, "that_level_with_the_lower_forms_one_hop_away_eV": {"r²SCAN": 0.9, "HSE06": 0.75, "DD-PBE0": 0.42, "HISS": 0.5, "HSE06, relaxed": 0.73}, "stable_charge_at_the_conduction_edge,_before_any_hop": {"r²SCAN": "+2", "HSE06": "+2", "DD-PBE0": "+2", "HISS": "+2", "HSE06, relaxed": "+2"}, "those_methods_agree_on_it": true, "levels_with_every_charge_at_the_chosen_site_eV": {"(+2/+1)": {"r²SCAN": 1.41, "HSE06": 1.41, "DD-PBE0": 1.08, "HISS": 1.25, "HSE06, relaxed": 1.37}, "(+1/0)": {"r²SCAN": -0.29, "HSE06": -0.53, "DD-PBE0": -0.87, "HISS": -0.82, "HSE06, relaxed": -0.56}}, "correlation_energy_U_there,_the_second_electron's_level_less_the_first's_eV": {"r²SCAN": -1.7, "HSE06": -1.93, "DD-PBE0": -1.95, "HISS": -2.08, "HSE06, relaxed": -1.93}, "notes": ["At charge +1, in r²SCAN, the highest filled level lies over the conduction edge or within 0.6 eV of it, so in a larger cell the band may take its electrons.", "At charge +1, the program warns of unconfirmed_state in HSE06 and DD-PBE0."], "note_on_the_runs": "A run of rough relaxations has up to four, with the time of all and the steps of the longest.", "run_times": ["rough r²SCAN relaxations of a search, in our DFT code, 40 runs (161 to 162 atoms): 106 to 1,056 s each on 4 vCPUs (AMD EPYC, Intel Xeon).", "relaxations with a learned potential, and not DFT, 2 runs (161 atoms): 6 s each on one shared H100.", "r²SCAN relaxation and single point, in our DFT code, 5 runs (161 to 162 atoms): 180 to 1,544 s each on 8 vCPUs (AMD EPYC, Intel Xeon).", "single points in HSE06, DD-PBE0, HISS, with the search for lower states, in our DFT code, 3 runs (161 atoms): 38 to 174 s each on one H100.", "HSE06 relaxation and single point, in our DFT code, 3 runs (161 atoms): 24 to 60 s each on one H100.", "the molecule O₂ in each method, in our DFT code (2 atoms): 46 s on one H200.", "r²SCAN force constants by finite differences, in our DFT code (162 atoms): 150 s on 8 vCPUs (AMD EPYC).", "rough r²SCAN relaxations of a search, in our DFT code (162 atoms): 7 s on one H200.", "r²SCAN relaxation and single point, in our DFT code (162 atoms): 18 s on one H200.", "single points in HSE06, DD-PBE0, HISS, with the search for lower states, in our DFT code (162 atoms): 35 s on one H200.", "HSE06 relaxation and single point, in our DFT code (162 atoms): 26 s on one H200.", "single points in r²SCAN, HSE06, DD-PBE0, HISS, with the search for lower states, in our DFT code (162 atoms): 97 s on one H200.", "single points in HSE06, with the search for lower states, in our DFT code (162 atoms): 31 s on one H200."]}